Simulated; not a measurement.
{"formula": "LaV3O9", "space_group": "P2_1/m", "property": "point defect", "of": {"defect": "V on La's site"}, "method": {"name": "DD-RSH-CAM supercell at one k-point, with the atoms held where r²SCAN left them after a search in PBEsol, and corrected for its size", "program": "VASP 6.6.1, with our DFT code for the band gap and the permittivities, and pydefect 0.10.1 for the correction", "known_error": "This sort of defect wasn't checked systematically, but donors' levels deeper than 0.1 eV were 0.4 eV from measured ones on average, and anion vacancies' 0.2 eV."}, "notes": ["Charges from +2 to −2 were calculated, in a supercell of 78 atoms whose images lie 9.5 Å apart. There, at one mean-value k-point, away from Γ, VASP relaxed 24 defect structures with PBEsol, and then, with r²SCAN, the best at each charge that the defect held. A relaxation stops, often at its first step in the second functional, once it is predicted to gain under 4 meV more in the first or 8 meV in the second, and that gain is counted. One that runs out of steps may have up to 50 meV left. The size correction (after Kumagai and Oba) uses a static permittivity of 10 to 20 by axis.", "Where V has a partly filled d or f shell, its levels are less sure, since its structures and spins are r²SCAN's, and a hybrid too can misplace such a shell.", "The remaining notes are on the crystal's structure and ground state.", "In our tests on thirteen oxides of pentavalent V, the gap in r²SCAN was from 13% narrower than the measured one to 30% wider, and more often wider."], "caution": "Some of these results are doubtful; see the notes after them.", "structure": {"cell": {"a": 4.974, "b": 9.489, "c": 7.44, "beta": 100.25}, "sites": [["La", "2e", 0.0784, 0.25, 0.0009], ["V", "2e", 0.7358, 0.25, 0.3487], ["V", "4f", 0.4441, 0.5725, 0.3011], ["O", "2e", 0.0654, 0.25, 0.3532], ["O", "2e", 0.6141, 0.25, 0.125], ["O", "2e", 0.7165, 0.25, 0.723], ["O", "4f", 0.2227, 0.0089, 0.1442], ["O", "4f", 0.2817, 0.1096, 0.7815], ["O", "4f", 0.3883, 0.5926, 0.5598]], "relaxed_in": "r²SCAN", "starting_structure": "a calculated one from the Materials Project"}, "values": {"host_band_gap_eV": 5.67, "transition_levels": [{"charges": "+2/+1", "above_valence_band_eV": 1.97, "below_conduction_band_eV": 3.7}, {"charges": "+1/0", "above_valence_band_eV": 2.19, "below_conduction_band_eV": 3.48}, {"charges": "0/-1", "above_valence_band_eV": 2.51, "below_conduction_band_eV": 3.16}]}, "ground_state": {"method": "r²SCAN", "program": "our DFT code", "energy_above_hull_meV_per_atom": 14, "magnetic_order": "none"}, "notes_on_the_results": {"notes": ["VASP then ran DD-RSH-CAM on five of the defect's structures and on the perfect cell, with the atoms held. Those are the states that were stable in r²SCAN or might become so, and the hybrid hasn't tested any other charge. The valence-band top is the perfect cell's highest level, moved by r²SCAN's step from its k-point to the true top, and the gap of 5.7 eV is DD-RSH-CAM's by our DFT code. DD-RSH-CAM's share of exact exchange falls from 100% at short range to 23% at long range, which is the inverse of the crystal's electronic permittivity, and is half way between at 0.3 Å. Where a band edge is made of d levels whose shell isn't full, DD-RSH-CAM's gap can be far too wide: by 1 to 3 eV in the monoxides from MnO to NiO (Liu et al., 2020, J. Phys.: Condens. Matter 32, 015502). In our tests it is 0.7 eV too wide in TiO₂, whose shell is empty, and in LiCoO₂, whose cobalt has no moment, it is 6.5 eV where HSE06 gives 4.2.", "As the Fermi level rises through the gap, the defect's charge goes from +2 to +1, then 0, then −1. (+2/+1) lies 1.97 eV above the valence-band top and 3.70 eV below the conduction-band bottom. (+1/0) lies 2.19 eV above the valence-band top and 3.48 eV below the conduction-band bottom. (0/−1) lies 2.51 eV above the valence-band top and 3.16 eV below the conduction-band bottom.", "Counting from the valence-band top, the study from r²SCAN's energies, in HSE06's gap of 4.2 eV, has (+2/+1) at 1.78 eV; (+1/−1) at 2.76 eV. That puts (+2/+1) 2.42 eV and (+1/−1) 1.44 eV below HSE06's conduction-band bottom.", "At a charge of +2, it has 6 O at 1.64 to 2.97 Å, where La had 10 O at 2.46 to 2.98 Å (of which 4 O are now 3.26 to 4.02 Å away), and lies 1.1 Å off the site, and 2 O atoms have moved 2.3 Å towards the defect's site. At a charge of +1, with one unpaired electron and 64% of the atoms' spin on one V, it has 6 O at 1.66 to 3.06 Å, where La had 10 O at 2.46 to 2.98 Å (of which 4 O are now 3.29 to 4.05 Å away), and lies 1.2 Å off the site, and 2 O atoms have moved 2.2 to 2.3 Å towards the defect's site. At a charge of 0, with two unpaired electrons and 76% of the atoms' spin on two V, it has 6 O at 1.69 to 3.03 Å, where La had 10 O at 2.46 to 2.98 Å (of which 4 O are now 3.23 to 4.07 Å away), and lies 1.1 Å off the site, and 2 O atoms have moved 2.3 Å towards the defect's site. At a charge of −1, with three unpaired electrons and 79% of the atoms' spin on three V, it has 6 O at 1.65 to 3.09 Å, where La had 10 O at 2.46 to 2.98 Å (of which 4 O are now 3.27 to 4.10 Å away), and lies 1.2 Å off the site, and 2 O atoms have moved 2.2 to 2.3 Å towards the defect's site.", "At a charge of 0, DD-RSH-CAM leaves a force of 4.8 eV/Å, net of any in the perfect cell, on an atom, so that state might gain up to some tenths of an eV by relaxing.", "Places off the site weren't searched at a charge of +2, and so small an ion may lie lower at one. Only the nearest neighbours are listed, so longer bonds may be left out.", "The charge +1 is stable by only 0.11 eV, which is within this method's error, so it may not be stable at all."]}, "run_times": {"this_property": ["Our DFT code, r²SCAN DFPT permittivity and Born charges with their ground state (26 atoms, 48 k-points, further k-points of its own for the field's response): 35 s on 16 vCPUs (Intel Xeon).", "Our DFT code, RPA@r²SCAN dielectric matrix at one q-point with its ground state (26 atoms, 2 k-points, 1,442 empty bands, 150 eV screening cutoff): 75 s on 16 vCPUs (AMD EPYC).", "Our DFT code, DD-RSH-CAM single point (26 atoms, 24 k-points): 2.0 min on 16 vCPUs (AMD EPYC).", "Our DFT code, DD-RSH-CAM's screened stand-in single point with band energies (26 atoms, 24 k-points, bands at 3 k-points): 3.2 min on 16 vCPUs (AMD EPYC).", "Our DFT code, r²SCAN single point (26 atoms, 24 k-points): 10 s on 4 vCPUs (AMD EPYC).", "Our DFT code, HSE06 single point with band energies (26 atoms, 24 k-points, bands at 3 k-points): 2.2 min on 16 vCPUs (AMD EPYC).", "Our DFT code, r²SCAN single point with band energies (26 atoms, 63 k-points, bands at 4 k-points): 9 s on 16 vCPUs (AMD EPYC).", "Our DFT code, r²SCAN DFPT Γ-point phonons, permittivity and Born charges with their ground state (26 atoms, 48 k-points, further k-points of its own for the field's response): 98 s on 16 vCPUs (AMD EPYC).", "pydefect, finite-size charge corrections, 26 runs: 2 to 4 s each on 4 vCPUs (AMD EPYC), summing to 75 s.", "Its runs, timed or not, include those on the perfect crystal, and the semilocal search for the defect's structures."]}}